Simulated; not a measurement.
{"formula": "Ba3TaAs3O", "space_group": "Pnma", "property": "orbital make-up of the electronic states", "method": {"name": "r²SCAN+rVV10, with Löwdin's projections of the states", "program": "our DFT code", "known_error": "In our tests on 61 crystals, our DFT code and VASP agreed within 0.05 eV on a centre and 1 point on a share nine times in ten, but another choice of orbitals often changes a share by 10 to 60% of itself, and typically moves a centre by 0.1 eV, or by 0.3 for an early metal's d and 0.7 for a metal's p."}, "notes": ["Our DFT code projects the states on free atoms' orbitals, made orthogonal by Löwdin's method, and our own script averages over energy, so counts and shares are approximate.", "A shell's centre is the mean energy of the middle 80% of its filled states, over all its element's atoms, and its marks are the means around their 10% and 90% points. Its count includes its share of the bonds, so a formally empty shell has one too.", "What a shell has below the lowest energy that is counted, as in the 2s bands of N, O and F, is left out, so its count can be short.", "Energies are from the valence-band top, and states are counted down to −12 eV, or −17 for Ba 5p and As 4s. A shell may have gaps between its marks, so its centre is a mean and needn't be a level. Weight in a distant band can pull a mark far out, and the centre too.", "The shares of the highest filled and the lowest empty state are means over any states that are degenerate with them. Those within 0.3 eV can differ, since a flatter band nearby can outweigh that state.", "The rest of the states lies in shells that aren't named, such as most elements' outer s, or in no orbital, as between the atoms. Most metals' empty p shells aren't projected on, so their neighbours' counts and shares take in part of that weight.", "The empty d shell of Ba is projected on for the shares, and not for the counts.", "The d shell of Ba is wide enough to take in part of the neighbours' states, so its weight in the filled states can be too high.", "These states are calculated without spin–orbit coupling, which would split Ba 5p and Ta 5d.", "The remaining notes are on the crystal's structure and ground state.", "The gap in r²SCAN+rVV10 is typically 20 to 30% too narrow, by our tests."], "structure": {"cell": {"a": 6.747, "b": 11.113, "c": 13.498}, "sites": [["Ba", "4c", 0.2228, 0.25, 0.1267], ["Ba", "8d", 0.2433, 0.546, 0.3681], ["Ta", "4c", 0.162, 0.25, 0.545], ["As", "4c", 0.2238, 0.25, 0.3656], ["As", "8d", 0.2355, 0.5558, 0.1169], ["O", "4c", 0.3864, 0.25, 0.9464]], "relaxed_in": "r²SCAN+rVV10", "starting_structure": "a measured one from the Crystallography Open Database"}, "values": {"filled_shells": {"Ba 5p": {"electrons_per_atom": 6.0, "centre_eV": -12.88, "lower_mark_eV": -13.2, "upper_mark_eV": -12.3}, "Ta 5d": {"electrons_per_atom": 3.5, "centre_eV": -2.61, "lower_mark_eV": -6.6, "upper_mark_eV": -1.1}, "As 4s": {"electrons_per_atom": 1.7, "centre_eV": -9.4, "lower_mark_eV": -10.4, "upper_mark_eV": -8.5}, "As 4p": {"electrons_per_atom": 4.4, "centre_eV": -1.29, "lower_mark_eV": -2.4, "upper_mark_eV": -0.4}, "O 2p": {"electrons_per_atom": 4.9, "centre_eV": -4.68, "lower_mark_eV": -5.1, "upper_mark_eV": -3.7}}, "shares_within_0.3_eV_of_the_valence_band_top_percent": {"As 4p": 80, "Ba 5d": 12, "Ta 5d": 3, "O 2p": 1, "the rest": 4}, "shares_within_0.3_eV_of_the_conduction_band_bottom_percent": {"Ba 5d": 61, "Ta 5d": 22, "As 4p": 10, "O 2p": 1, "As 4s": 1, "the rest": 6}, "shares_of_the_highest_filled_state_percent": {"As 4p": 84, "Ba 5d": 10, "Ta 5d": 2, "the rest": 4}, "shares_of_the_lowest_empty_state_percent": {"Ba 5d": 72, "Ta 5d": 15, "As 4p": 8, "O 2p": 1, "the rest": 5}}, "ground_state": {"method": "r²SCAN+rVV10", "program": "our DFT code", "energy_above_hull_meV_per_atom": 0, "magnetic_order": "none"}, "notes_on_the_results": {"notes": ["The highest energy at which Ba 5p holds most of the states is −12.61 eV, and the next band begins 2.60 eV above that."]}, "run_times": {"this_property": ["Our DFT code, r²SCAN+rVV10 single point with density of states, 2 runs (32 atoms, 36 k-points, 225-point k-mesh for the density of states): 2.4 to 2.6 min each on 16 vCPUs (AMD EPYC).", "Of these, the runs added for the analysis of the shells (methods run: r²SCAN+rVV10) used 42 vCPU-minutes.", "Of these, the runs added for the analysis of the band edges (methods run: r²SCAN+rVV10) used 39 vCPU-minutes.", "A calculation may also rest on runs that weren't added for it."]}}